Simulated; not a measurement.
{"formula": "SiAs2", "space_group": "Pbam", "property": "relaxed structure and formation energy", "method": {"name": "r²SCAN+rVV10", "program": "dft", "known_error": "On layered crystals in our tests, it missed measured formation enthalpies by 0.08 eV per atom and volumes by 1.9% on average. Its competing phases and elements may have used any of our builds. Put on one zero, their energies agreed within 0.13 meV per atom in nine of ten, but about one magnetic run in fifty ended in another state."}, "notes": ["The hull is built from a list of measured and predicted phases of these elements, in the same method. Most of those were relaxed by a learned potential and then loosely by DFT, which in a few left the potential's cell as it was.", "A label such as Si1 counts that element's sites, in the structure's order.", "The gap in r²SCAN+rVV10 is typically 20 to 30% too narrow, by our tests."], "values": {"formation_energy_eV_per_atom": -0.104, "energy_above_hull_meV_per_atom": 0, "cohesive_energy_eV_per_atom": 3.75, "band_gap_eV": 1.17, "gap_is_direct": false, "least_direct_gap_eV": 1.29, "density_g_per_cm3": 4.23, "volume_Å3_per_atom": 23.27, "magnetic_order": "none", "dimensions_of_bonding": 2, "is_polar": false, "nearest_neighbours_Å": {"Si–As": 2.36}, "neighbours": {"Si1": "4 As (1 at 2.36, 2 at 2.37 and 1 at 2.39 Å) [SiAs₄ tetrahedron, angles 101 to 114°]", "Si2": "4 As (3 at 2.38 and 1 at 2.44 Å) [SiAs₄ tetrahedron, angles 100 to 120°]", "As1": "3 Si (1 at 2.36 and 2 at 2.38 Å)", "As2": "1 Si at 2.39 Å and 2 As at 2.48 Å", "As3": "3 Si (2 at 2.37 and 1 at 2.38 Å)", "As4": "1 Si at 2.44 Å and 2 As at 2.48 Å"}, "shortest_distances_of_other_pairs_Å": {"Si–Si": 3.38}, "lowest_mixture_of_other_formulas": [{"formula": "SiAs", "space_group": "Cmc2_1", "share_of_atoms": 0.667, "formation_energy_eV_per_atom": -0.113, "structure_is_by_analogy": true}, {"formula": "As", "share_of_atoms": 0.333}], "energy_above_that_mixture_meV_per_atom": -29}, "measured": ["Measured: density 4.3 g/cm³.", "Measured: formation enthalpy -11.1 kJ/mol, or -0.03835 eV/atom (298 K, direct synthesis drop calorimetry).", "Measured: formation enthalpy -11.1 kJ/mol (298 K, direct synthesis drop calorimetry).", "Measured on SiAs2 (Pa-3): volume 18.21 Å³/atom (diffraction)."], "structure": {"cell": {"a": 10.171, "b": 15.047, "c": 3.65}, "sites": [["Si", "4g", 0.0918, 0.1462, 0], ["Si", "4h", 0.1897, 0.7641, 0.5], ["As", "4g", 0.1671, 0.2942, 0], ["As", "4g", 0.2277, 0.5449, 0], ["As", "4h", 0.0472, 0.8896, 0.5], ["As", "4h", 0.0983, 0.6141, 0.5]], "relaxed_in": "r²SCAN+rVV10", "before_relaxation": {"source": "a calculated one from the Materials Project", "space_group": "Pbam", "cell": {"a": 10.48, "b": 15.481, "c": 3.655}, "sites": [["Si", "4g", 0.0841, 0.1557, 0], ["Si", "4h", 0.1984, 0.7662, 0.5], ["As", "4g", 0.1639, 0.2986, 0], ["As", "4g", 0.2438, 0.5546, 0], ["As", "4h", 0.0489, 0.8823, 0.5], ["As", "4h", 0.1157, 0.6192, 0.5]]}}, "notes_on_the_results": {"notes": ["DFT reaches this structure both by itself and after a learned potential has taken the relaxation's first steps. No distortion of lower symmetry was looked for, except any that an order of spins or orbitals brings, so the crystal may be unstable against one.", "Through its 4 As, each Si shares corners with 6 Si (Si–As–Si 91 to 101°).", "The strongest bonds, judged by their lengths, form layers, and the shortest contact between those is As–As at 3.46 Å.", "The formation energy is relative to diamond Si and grey As.", "Another structure of this formula, one from the Materials Project in space group Pa-3, whose strongest bonds, judged by their lengths, form a three-dimensional network, lies 107 meV per atom above the crystal.", "No moments survive from a start with parallel spins.", "The band gap is indirect, from Γ to a point near k = (0.38, 0, 0). At their nearest, the two edges' k-points lie 0.24 Å⁻¹ apart. The least direct gap lies at Γ. Here k is in the reciprocal axes of the conventional cell."]}, "run_times": {"relaxation_and_ground_state": ["r²SCAN+rVV10 single point, 2 runs (24 atoms, 20 k-points, spin-polarised): 28 s each on 4 vCPUs (AMD EPYC).", "r²SCAN+rVV10 relaxation (24 atoms, 20 k-points, 10 steps): 32 s on 16 vCPUs (Intel Xeon).", "r²SCAN+rVV10 relaxation, 4 runs (24 atoms): from 18 s (20 k-points, 2 steps) to 44 s (72 k-points, 2 steps) on 4 vCPUs, summing to 2.2 min.", "r²SCAN+rVV10 single point with band energies, 3 runs (24 atoms, 20 k-points): from 14 s (bands at 7 k-points) to 41 s (bands at 43 k-points) on 4 vCPUs, summing to 72 s.", "Together these used 26 vCPU-minutes."]}}